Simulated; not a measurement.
{"formula": "CsMnBr3", "space_group": "P6_3/mmc", "property": "the elastic constants, and the bulk, shear and Young's moduli, in a hybrid", "method": {"name": "small strains in a hybrid, starting from the crystal as relaxed in B3LYP", "program": "dft", "run_in": "B3LYP", "as_run": ["The DFT code strained the relaxed crystal in B3LYP. Its stresses aren't corrected for its coarse k-mesh, since r²SCAN may not hold this insulator's state."], "by_quantity": ["elastic constant C₁₁, elastic constant C₁₂, elastic constant C₁₃, elastic constant C₃₃, elastic constant C₄₄, elastic constant C₆₆: B3LYP; from a calculation that gave no moduli"], "in_general": "The crystal is strained slightly along each independent direction, in the hybrid that relaxed it and its own magnetic order. Each cell's atoms are relaxed on a coarse k-mesh, and r²SCAN's change of stress on a fine one corrects for that, except in a magnetic or correlated insulator, or where a strain nearly closes r²SCAN's gap. The moduli are Hill's means at 0 K. The DFT code relaxes the crystal and each strained cell's atoms, and gives the stresses. Our own scripts combine them and fit the constants."}, "caution": "Some of these results are doubtful; see the notes after them.", "values": {"bulk_modulus_in_GPa": null, "shear_modulus_in_GPa": null, "Young's_modulus_in_GPa": null}, "structure": {"cell": {"a": 7.993, "c": 6.707}, "sites": [["Cs", "2c", "1/3", "2/3", 0.25], ["Mn", "2a", 0, 0, 0], ["Br", "6h", 0.8441, 0.6882, 0.25]], "relaxed_in": "B3LYP", "starting_structure": "a measured one from the Crystallography Open Database"}, "notes_on_the_results": {"notes": ["The DFT code strained the relaxed crystal in B3LYP. Its stresses aren't corrected for its coarse k-mesh, since r²SCAN may not hold this insulator's state.", "Elastic constants in GPa (atoms relaxed under strains of about 1%, x along a and y in the plane of a and b, averaged over magnetic domains): C₁₁ = 17.0, C₁₂ = 6.4, C₁₃ = 3.3, C₃₃ = 32.6, C₄₄ = −0.2.", "No moduli are given, since the strain ε₄ costs too little to tell whether the crystal is mechanically stable."]}, "run_times": {"this_calculation": ["B3LYP relaxation in a fixed cell for the elastic constants, 7 runs (20 atoms, 4 k-points, spin-polarised): from 23 s to 67 s (both of those: 4 steps) on 16 vCPUs, summing to 4.5 min."]}}